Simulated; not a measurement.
{"formula": "Ra2MgBi2", "space_group": "Ibam", "property": "Bader charges", "method": {"name": "r²SCAN+rVV10, with Bader's analysis of the density", "program": "our DFT code", "known_error": "In our tests on over 100 crystals, our DFT code's and VASP's mean charges of an element differed by 0.01 e in the median, and by about 0.3 e at most, in perchlorates, where our DFT code's match a calculation with all the electrons."}, "notes": ["A Bader charge is not an oxidation state: in a salt it's usually smaller, and in an alloy it also counts how the atoms share the space.", "Our own script averages the atoms' charges, and gives any maximum of the density on a bond between two like atoms of a non-metal or metalloid to those atoms.", "The values leave out spin–orbit coupling.", "The remaining notes are on the crystal's structure and ground state.", "Nearly all the compounds of Ra from which the hull is built are copies of like elements' compounds, so a missing competing phase is likelier than usual.", "The ground state's two gaps alone don't show whether spin–orbit coupling has inverted the bands.", "Without spin–orbit coupling, the gap in r²SCAN+rVV10 of a compound of Pb, Bi or Po can be far wider than the real one, as it is in PbTe and Bi₂Te₃.", "With spin–orbit coupling a gap in r²SCAN+rVV10 is usually too narrow, unless the bands are inverted, so it needn't be nearer the real one than the gap without."], "structure": {"cell": {"a": 7.684, "b": 14.893, "c": 7.295}, "sites": [["Ra", "8j", 0.1893, 0.3592, 0], ["Mg", "4a", 0, 0, 0.25], ["Bi", "8j", 0.2103, 0.1122, 0]], "relaxed_in": "r²SCAN+rVV10", "starting_structure": "a guess, made by putting other elements into another crystal's structure, with its cell estimated from like compounds, by learned potentials and a fit to DFT's volumes"}, "values": {"mean_charges_e": {"Ra": 1.3, "Mg": 1.46, "Bi": -2.03}, "mean_basin_volumes_Å3": {"Ra": 37.5, "Mg": 8.3, "Bi": 62.7}}, "ground_state": {"method": "r²SCAN+rVV10", "program": "our DFT code", "energy_above_hull_meV_per_atom": 0, "magnetic_order": "none"}, "run_times": {"this_property": ["Our DFT code, r²SCAN+rVV10 single point with Bader charges (10 atoms, 96 k-points): 64 s on 4 vCPUs (Intel Xeon)."]}}